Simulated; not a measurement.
{"formula": "C17H14O3S", "space_group": "P-1", "property": "relaxed structure and formation energy", "method": {"name": "r²SCAN+rVV10", "program": "dft", "known_error": "On molecular and organic crystals with hydrogen in our tests, none with a Hubbard U, it put 14 formation energies 0.1 eV per atom below their measured enthalpies, and made volumes 5% too small, on average. Its competing phases and elements may have used any of our builds. Put on one zero, their energies agreed within 0.13 meV per atom in nine of ten, but about one magnetic run in fifty ended in another state."}, "notes": ["The hull is built from a list of measured and predicted phases of these elements, in the same method. Most of those were relaxed by a learned potential and then loosely by DFT, which in a few left the potential's cell as it was.", "The formation energy leaves out zero-point energy, which matters with so much hydrogen.", "The cohesive energy is relative to free atoms, and not to free molecules.", "An organic compound can lie far above the hull and still keep, since its bonds change only over high barriers.", "The groups are judged by their atoms' distances, and leave out bonds to metals.", "A label such as C1 counts that element's sites, in the structure's order.", "The formation energy is relative to graphite, H₂ molecules, O₂ molecules and orthorhombic S₈.", "Our list of phases has no other structure of this formula, so none was compared.", "In a crystal of molecules, the gap in r²SCAN+rVV10 was typically 35 to 45% narrower than by G₀W₀ in our tests."], "structure": {"cell": {"a": 8.663, "b": 9.281, "c": 9.649, "alpha": 69.52, "beta": 71.73, "gamma": 82.59}, "sites": [["C", "2i", 0.0226, 0.325, 0.2102], ["C", "2i", 0.0595, 0.2816, 0.4699], ["C", "2i", 0.0719, 0.3074, 0.0658], ["C", "2i", 0.1161, 0.2643, 0.313], ["C", "2i", 0.2039, 0.8365, 0.0778], ["C", "2i", 0.2169, 0.228, 0.0238], ["C", "2i", 0.2261, 0.9094, 0.9229], ["C", "2i", 0.2522, 0.6808, 0.1296], ["C", "2i", 0.2625, 0.187, 0.2667], ["C", "2i", 0.2959, 0.8351, 0.8117], ["C", "2i", 0.3139, 0.1675, 0.1228], ["C", "2i", 0.3196, 0.6028, 0.0266], ["C", "2i", 0.3144, 0.9083, 0.6525], ["C", "2i", 0.344, 0.677, 0.8663], ["C", "2i", 0.3805, 0.8291, 0.5503], ["C", "2i", 0.4136, 0.5999, 0.7573], ["C", "2i", 0.4321, 0.6744, 0.6027], ["H", "2i", -0.0001, 0.3555, 0.9858], ["H", "2i", 0.0037, 0.1752, 0.5568], ["H", "2i", 0.0318, 0.626, 0.5264], ["H", "2i", 0.0894, 0.612, 0.7565], ["H", "2i", 0.1596, 0.3046, 0.5048], ["H", "2i", 0.1467, 0.8977, 0.1585], ["H", "2i", 0.2335, 0.6226, 0.2523], ["H", "2i", 0.2755, 0.0275, 0.6126], ["H", "2i", 0.3392, 0.1439, 0.3431], ["H", "2i", 0.3536, 0.4822, 0.0672], ["H", "2i", 0.3954, 0.8847, 0.428], ["H", "2i", 0.4274, 0.1074, 0.0876], ["H", "2i", 0.4518, 0.4804, 0.7985], ["H", "2i", 0.4862, 0.6151, 0.5194], ["O", "2i", 0.1676, 0.0602, 0.8692], ["O", "2i", 0.2137, 0.3288, 0.7363], ["O", "2i", 0.4439, 0.1575, 0.805], ["S", "2i", 0.2754, 0.2031, 0.8429]], "relaxed_in": "r²SCAN+rVV10", "before_relaxation": {"source": "a measured one from the Crystallography Open Database", "space_group": "P-1", "cell": {"a": 8.869, "b": 9.398, "c": 9.711, "alpha": 70.45, "beta": 71.33, "gamma": 81.83}, "sites": [["C", "2i", 0.0222, 0.3229, 0.2115], ["C", "2i", 0.0554, 0.2846, 0.4694], ["C", "2i", 0.0728, 0.3039, 0.0679], ["C", "2i", 0.1134, 0.2646, 0.3133], ["C", "2i", 0.2012, 0.8388, 0.0783], ["C", "2i", 0.2163, 0.2248, 0.0263], ["C", "2i", 0.2268, 0.9089, 0.9252], ["C", "2i", 0.2475, 0.6848, 0.1293], ["C", "2i", 0.2579, 0.1881, 0.2672], ["C", "2i", 0.2973, 0.8332, 0.8144], ["C", "2i", 0.3109, 0.1667, 0.1243], ["C", "2i", 0.3156, 0.6062, 0.0273], ["C", "2i", 0.3197, 0.9042, 0.6559], ["C", "2i", 0.3431, 0.6778, 0.8678], ["C", "2i", 0.3866, 0.824, 0.5545], ["C", "2i", 0.413, 0.5989, 0.7594], ["C", "2i", 0.4348, 0.6706, 0.6067], ["H", "2i", 0.0069, 0.3441, 0.9993], ["H", "2i", 0.011, 0.194, 0.54], ["H", "2i", 0.02, 0.636, 0.525], ["H", "2i", 0.077, 0.622, 0.7585], ["H", "2i", 0.141, 0.302, 0.502], ["H", "2i", 0.1505, 0.8958, 0.1459], ["H", "2i", 0.23, 0.634, 0.238], ["H", "2i", 0.285, 0.009, 0.6218], ["H", "2i", 0.326, 0.1496, 0.3372], ["H", "2i", 0.345, 0.501, 0.06], ["H", "2i", 0.401, 0.876, 0.446], ["H", "2i", 0.4121, 0.1113, 0.0922], ["H", "2i", 0.4413, 0.4921, 0.7957], ["H", "2i", 0.486, 0.616, 0.538], ["O", "2i", 0.1707, 0.0593, 0.8714], ["O", "2i", 0.2193, 0.3199, 0.741], ["O", "2i", 0.4404, 0.1478, 0.8114], ["S", "2i", 0.2762, 0.1962, 0.8469]]}}, "values": {"formation_energy_eV_per_atom": -0.149, "energy_above_hull_meV_per_atom": 199, "cohesive_energy_eV_per_atom": 5.16, "band_gap_eV": 3.13, "gap_is_direct": false, "least_direct_gap_eV": 3.18, "density_g_per_cm3": 1.44, "volume_Å3_per_atom": 9.86, "magnetic_order": "none", "covalent_groups_of_non_metals_per_formula_unit": {"C17H14O3S": 1}, "dimensions_of_bonding": 0, "is_polar": false, "nearest_neighbours_Å": {"C–H": 1.08, "C–C": 1.37, "C–O": 1.4, "O–S": 1.43}, "neighbours": {"C1, C3, C5, C8, C9, C11, C12, C13, C15, C16 and C17": "1 H at 1.08 Å and 2 C at 1.37 to 1.41 Å (C–C–C 118 to 121°)", "C2": "3 H (2 at 1.09 and 1 at 1.10 Å) and 1 C at 1.50 Å", "C4, C10 and C14": "3 C at 1.40 to 1.50 Å", "C6": "2 C at 1.39 Å (122° apart) and 1 S at 1.75 Å", "C7": "2 C at 1.37 and 1.41 Å and 1 O at 1.40 Å", "H1, H2, H3, H4, H5, H6, H7, H8, H9, H10, H11, H12, H13 and H14": "1 C at 1.08 to 1.10 Å", "O1": "1 C at 1.40 Å and 1 S at 1.62 Å (C–O–S 120°)", "O2 and O3": "1 S at 1.43 Å", "S": "3 O (2 at 1.43 and 1 at 1.62 Å, the nearest two 121° apart) and 1 C at 1.75 Å"}, "lowest_mixture_of_other_formulas": [{"formula": "C", "share_of_atoms": 0.429}, {"formula": "CH4", "space_group": "I-43m", "share_of_atoms": 0.286, "formation_energy_eV_per_atom": -0.258, "structure_is_from": "the Materials Project"}, {"formula": "H2O", "space_group": "R-3", "share_of_atoms": 0.257, "formation_energy_eV_per_atom": -1.067, "structure_is_from": "the Materials Project"}, {"formula": "S", "share_of_atoms": 0.029}], "energy_above_that_mixture_meV_per_atom": 199}, "measured": ["Measured at 120 K: a = 8.869 Å, b = 9.398 Å, c = 9.711 Å, α = 70.45°, β = 71.33° and γ = 81.83° (Acta Crystallographica E, 2005; COD 2205256). The relaxed volume is 4.5% smaller. In the measured cell, the relaxed fractional coordinates put every atom but H within 0.10 Å of its measured place, and every H within 0.20 Å. A measured place of H is often rough, above all where it was found with X-rays, which hardly see H and put it too near the atom that it is bonded to."], "notes_on_the_results": {"notes": ["DFT reaches this structure both by itself and after a learned potential has taken the relaxation's first steps. No distortion of lower symmetry was looked for, except any that an order of spins or orbitals brings, so the crystal may be unstable against one.", "The strongest bonds, judged by their lengths, form separate C₁₇H₁₄O₃S groups, and the shortest contact between those is H–H at 2.27 Å. Between atoms other than H it is C–O at 3.17 Å.", "No moments survive from a start with parallel spins.", "The band gap is indirect, from the zone-boundary point k = (0.5, 0.5, 0) to the zone-boundary point k = (0.5, 0, 0). The least direct gap lies at the zone-boundary point k = (0.5, 0.5, 0). Here k is in the reciprocal axes of the conventional cell."]}, "run_times": {"relaxation_and_ground_state": ["The learned potential PET-MAD, first guess at the structure, which DFT may not use (70 atoms): 30 s on 4 vCPUs (Intel Xeon).", "r²SCAN+rVV10 single point, 2 runs (70 atoms, spin-polarised): 12 s (18 k-points) and 47 s (12 k-points) on 16 vCPUs.", "r²SCAN+rVV10 relaxation, 4 runs (70 atoms): from 13 s (18 k-points, 2 steps) to 34 s (64 k-points, 2 steps) on 16 vCPUs, summing to 1.7 min.", "r²SCAN+rVV10 single point with band energies, 3 runs (70 atoms, 18 k-points): from 19 s (bands at 45 k-points) to 40 s (bands at 76 k-points) on 16 vCPUs (AMD EPYC), summing to 82 s.", "Together these used 67 vCPU-minutes."]}}